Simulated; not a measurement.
{"formula": "Ni4SbAs", "space_group": "Imma", "property": "relaxed structure and formation energy", "method": {"name": "r²SCAN", "program": "dft", "known_error": "On compounds other than oxides and halides in our tests, it missed measured formation enthalpies by 0.06 eV per atom and volumes by 1.6% on average. Its competing phases and elements may have used any of our builds. Put on one zero, their energies agreed within 0.13 meV per atom in nine of ten, but about one magnetic run in fifty ended in another state."}, "notes": ["A learned potential took the relaxation's first steps, and DFT finished it. No distortion of lower symmetry was looked for, except any that an order of spins or orbitals brings, so the crystal may be unstable against one.", "The values with spin–orbit coupling rest on a further run, with no atom moved. All the others leave it out.", "The hull is built from a list of measured and predicted phases of these elements, in the same method. Most of those were relaxed by a learned potential and then loosely by DFT, which in a few left the potential's cell as it was.", "In our tests the cohesive energies of 22 transition metals missed by 0.4 eV per atom on average, and a compound carries its elements' errors in proportion.", "The states at the Fermi level are averaged over about 0.1 eV.", "A label such as Ni1 counts that element's sites, in the structure's order.", "Our list of phases has no other structure of this formula, so none was compared."], "values": {"formation_energy_eV_per_atom": -0.097, "energy_above_hull_meV_per_atom": 115, "cohesive_energy_eV_per_atom": 4.1, "band_gap_eV": 0.0, "states_at_fermi_level_per_eV_per_atom": 0.62, "unenhanced_sommerfeld_coefficient_mJ_per_K2_per_mol_of_atoms": 1.45, "density_g_per_cm3": 8.73, "volume_Å3_per_atom": 13.67, "magnetic_order": "none", "formation_energy_with_spin_orbit_eV_per_atom": -0.095, "band_gap_with_spin_orbit_eV": 0.0, "states_at_fermi_level_with_spin_orbit_per_eV_per_atom": 0.62, "dimensions_of_bonding": 3, "is_polar": false, "nearest_neighbours_Å": {"Ni–As": 2.29, "Ni–Sb": 2.54}, "neighbours": {"Ni1": "3 As (2 at 2.42 and 1 at 2.45 Å), 1 Sb at 2.54 Å and 7 Ni (5 at 2.55 to 2.62 and 2 at 2.97 to 3.01 Å)", "Ni2": "1 As at 2.29 Å, 3 Sb (2 at 2.55 and 1 at 2.61 Å) and 7 Ni at 2.57 to 3.01 Å", "Sb": "8 Ni (2 at 2.54, 4 at 2.55 and 2 at 2.61 Å)", "As": "8 Ni (2 at 2.29, 4 at 2.42 and 2 at 2.45 Å)"}, "shortest_distances_of_other_pairs_Å": {"Sb–Sb": 3.43}, "lowest_mixture_of_other_formulas": [{"formula": "Ni12As5", "space_group": "I4/m", "share_of_atoms": 0.567, "formation_energy_eV_per_atom": -0.224, "structure_is_by_analogy": true}, {"formula": "NiSb", "space_group": "P6_3/mmc", "share_of_atoms": 0.333, "formation_energy_eV_per_atom": -0.255, "structure_is_from": "the Materials Project"}, {"formula": "Ni", "share_of_atoms": 0.1}], "energy_above_that_mixture_meV_per_atom": 115}, "structure": {"cell": {"a": 4.059, "b": 14.456, "c": 5.592}, "sites": [["Ni", "8h", 0, 0.0796, 0.3876], ["Ni", "8h", 0, 0.1529, 0.8908], ["Sb", "4e", 0, 0.25, 0.4968], ["As", "4a", 0, 0, 0]], "relaxed_in": "r²SCAN", "before_relaxation": {"source": "a calculated one from the Alexandria database", "space_group": "Imma", "cell": {"a": 4.176, "b": 14.79, "c": 5.382}, "sites": [["Ni", "8h", 0, 0.0801, 0.3942], ["Ni", "8h", 0, 0.1534, 0.8974], ["Sb", "4e", 0, 0.25, 0.4898], ["As", "4a", 0, 0, 0]]}}, "notes_on_the_results": {"notes": ["Through its 3 As, Ni1 shares edges with 3 Ni, and corners with 15 Ni (Ni–As–Ni 67 to 180°). Through its 1 As, Ni2 shares corners with 7 Ni (Ni–As–Ni 67 to 180°). That count leaves out Sb.", "The formation energy is relative to ferromagnetic fcc Ni, rhombohedral Sb and black As (not its usual form).", "No lower state came from starting with parallel or opposed spins."]}, "run_times": {"relaxation_and_ground_state": ["The learned potential PET-OMat, first guess at the structure, which DFT may not use (12 atoms): 14 s on 4 vCPUs (AMD EPYC).", "r²SCAN single point, 10 runs (12 atoms): from 14 s (200 k-points, light settings) to 51 s (200 k-points, spin-polarised, light settings) on 4 vCPUs (Intel Xeon), summing to 5.8 min.", "r²SCAN single point, 2 runs (12 atoms): 13 s (560 k-points) and 13 s (200 k-points, spin-polarised, light settings) on 16 vCPUs (Intel Xeon).", "r²SCAN relaxation, 2 runs (12 atoms): 18 s (240 k-points, 6 steps) and 18 s (560 k-points, 4 steps) on 16 vCPUs (Intel Xeon).", "r²SCAN single point with band energies (12 atoms, 320 k-points, bands at 233 k-points): 19 s on 16 vCPUs (Intel Xeon).", "r²SCAN single point with density of states (12 atoms, 144 k-points, 1,152-point k-mesh for the density of states): 16 s on 16 vCPUs (Intel Xeon).", "r²SCAN+SOC single point with density of states (12 atoms, 144 k-points, 1,152-point k-mesh for the density of states): 56 s on 16 vCPUs (Intel Xeon).", "Together these used 65 vCPU-minutes."]}}